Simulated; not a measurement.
{"formula": "La2NCl", "space_group": "R-3m", "property": "relaxed structure and formation energy", "method": {"name": "r²SCAN", "program": "dft", "known_error": "On compounds other than oxides and halides in our tests, it missed measured formation enthalpies by 0.06 eV per atom and volumes by 1.6% on average. Its competing phases and elements may have used any of our builds. Put on one zero, their energies agreed within 0.13 meV per atom in nine of ten, but about one magnetic run in fifty ended in another state."}, "notes": ["A learned potential took the relaxation's first steps, and DFT finished it. No distortion of lower symmetry was looked for, except any that an order of spins or orbitals brings, so the crystal may be unstable against one.", "The hull is built from a list of measured and predicted phases of these elements, in the same method. Most of those were relaxed by a learned potential and then loosely by DFT, which in a few left the potential's cell as it was.", "The states at the Fermi level are averaged over about 0.1 eV.", "The formation energy is relative to double hcp La, N₂ molecules and Cl₂ molecules.", "Our list of phases has no other structure of this formula, so none was compared."], "structure": {"cell": {"a": 3.772, "c": 21.442}, "sites": [["La", "6c", 0, 0, 0.2701], ["N", "3a", 0, 0, 0], ["Cl", "3b", 0, 0, 0.5]], "relaxed_in": "r²SCAN", "before_relaxation": {"source": "a calculated one, made by putting other elements into a structure from the Materials Project or the Crystallography Open Database and relaxing it with the learned potential PET-OMat", "space_group": "R-3m", "cell": {"a": 3.768, "c": 21.52}, "sites": [["La", "6c", 0, 0, 0.27], ["N", "3a", 0, 0, 0], ["Cl", "3b", 0, 0, 0.5]]}}, "values": {"formation_energy_eV_per_atom": -1.853, "energy_above_hull_meV_per_atom": 0, "cohesive_energy_eV_per_atom": 5.34, "band_gap_eV": 0.0, "states_at_fermi_level_per_eV_per_atom": 0.26, "unenhanced_sommerfeld_coefficient_mJ_per_K2_per_mol_of_atoms": 0.61, "density_g_per_cm3": 6.17, "volume_Å3_per_atom": 22.02, "magnetic_order": "none", "dimensions_of_bonding": 3, "is_polar": false, "nearest_neighbours_Å": {"La–N": 2.56, "La–Cl": 3.11}, "neighbours": {"La": "3 N at 2.56 Å and 3 Cl at 3.11 Å [LaN₃Cl₃ octahedron, angles 75 to 95°]", "N": "6 La at 2.56 Å", "Cl": "6 La at 3.11 Å"}, "shortest_distances_of_other_pairs_Å": {"La–La": 3.48}, "lowest_mixture_of_other_formulas": [{"formula": "La3N2Cl", "space_group": "P6_3/mmc", "share_of_atoms": 0.6, "formation_energy_eV_per_atom": -1.751, "structure_is_by_analogy": true}, {"formula": "La2NCl3", "space_group": "Ibam", "share_of_atoms": 0.3, "formation_energy_eV_per_atom": -2.554, "structure_is_from": "the Materials Project"}, {"formula": "La", "share_of_atoms": 0.1}], "energy_above_that_mixture_meV_per_atom": -36}, "notes_on_the_results": {"notes": ["Through its 3 N and 3 Cl, La shares edges with 12 La, and corners with 6 La (La–N/Cl–La 180°).", "The relaxed crystal is itself among the listed phases, one from OQMD.", "No lower state came from starting with parallel spins.", "It has no gap, as the valence and conduction bands overlap, by at least 0.53 eV."]}, "run_times": {"relaxation_and_ground_state": ["r²SCAN single point, 4 runs (4 atoms): from 3 s (400 k-points, light settings) to 16 s (400 k-points, spin-polarised, light settings) on 4 vCPUs, summing to 26 s.", "r²SCAN relaxation, 2 runs (4 atoms, 4 steps): 6 s (500 k-points) and 41 s (2,916 k-points) on 4 vCPUs.", "r²SCAN single point with band energies, 4 runs (4 atoms, 578 k-points): from 4 s (bands at 19 k-points) to 57 s (bands at 971 k-points) on 4 vCPUs, summing to 81 s.", "Together these used 10 vCPU-minutes."]}}